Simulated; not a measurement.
{"formula": "Fr2HgF4", "space_group": "I4/mmm", "property": "refractive index and optical absorption", "method": {"name": "r²SCAN by independent particles, moved to HSE06's gap, without excitons, local fields, phonons or spin–orbit coupling", "program": "dft", "known_error": "In our tests on 54 crystals with direct gaps over 1.2 eV, it missed the refractive index measured below the gap by 3% on average, while Abbe numbers were about a quarter too high, and absorption near the edge was often only half the measured."}, "notes": ["If p, d or f levels of Hg form a band edge, spin–orbit coupling mixes them, which can brighten a weak or forbidden transition, though not one that parity forbids, and can shrink the spread between polarisations.", "The onsets share the error of HSE06's gap. In our tests on 150 semiconductors to which it gave 1 to 4 eV, HSE06 missed the measured gap by 0.3 eV on average, and was up to about 1 eV too narrow in ionic ones.", "Coordinates of k are in the reciprocal axes of the conventional cell.", "The remaining notes are on the crystal's structure and ground state.", "Nearly all the compounds of Fr from which the hull is built are copies of like elements' compounds, so a missing competing phase is likelier than usual.", "The gap of a halide in r²SCAN is typically 25 to 35% too narrow, by our tests.", "With spin–orbit coupling a gap in r²SCAN is usually too narrow, so it needn't be nearer the real one than the gap without."], "caution": "Some of these results are doubtful; see the notes after them.", "structure": {"cell": {"a": 4.682, "c": 14.849}, "sites": [["Fr", "4e", 0, 0, 0.3559], ["Hg", "2a", 0, 0, 0], ["F", "4c", 0, 0.5, 0], ["F", "4e", 0, 0, 0.1505]], "relaxed_in": "r²SCAN", "starting_structure": "a guess, made by putting other elements into another crystal's structure, with its cell estimated from like compounds, by learned potentials and a fit to DFT's volumes"}, "values": {"refractive_index_at_long_wavelengths": 1.64, "electronic_permittivity": 2.68, "refractive_index_at_589_nm": 1.66, "birefringence_at_long_wavelengths": 0.006, "birefringence_at_589_nm": 0.004, "abbe_number": 44, "onset_of_direct_absorption_at_1_per_μm_eV": 5.12, "onset_above_band_gap_eV": 1.43, "onset_of_direct_absorption_at_10_per_μm_eV": 5.33, "direct_absorption_at_589_nm_per_μm": 0, "efficiency_of_an_ideal_solar_cell_0.5_μm_thick_by_direct_absorption_percent": 0.0}, "ground_state": {"method": "r²SCAN", "program": "dft", "energy_above_hull_meV_per_atom": 0, "magnetic_order": "none"}, "notes_on_the_results": {"notes": ["Every transition is moved up by 1.25 eV, which makes the least direct gap 5.12 eV, as in HSE06. The band gap in HSE06 is 3.69 eV, and without phonons nothing is absorbed between the two.", "The transition across r²SCAN's least direct gap, at a point near k = (0.2, 0, 0), is weak: its Kane energy 2|p|²/m is 0.82 eV, as a mean over polarisations (1.2 across c and 0.00 along c). The first transition at that point whose mean Kane energy is 1 eV or more lies 1.00 eV higher.", "Some polarisation reaches 1 per μm at 5.12 eV, and at 5.48 eV all of them do, a spread of 0.35 eV. By axis, it is first reached at 5.12 eV across c and 5.48 eV along c.", "Up to 12 eV, the mean ε₂, smoothed by 0.1 eV, has peaks of 1.2 at 5.6 eV, 1.7 at 6.5 eV and 1.7 at 10.1 eV.", "Spin–orbit coupling, which is left out, narrows the least direct gap by 0.18 eV, and may move the onsets by as much."]}, "run_times": {"this_property": ["HSE06 single point with band energies (7 atoms, 75 k-points, bands at 5 k-points): 23 s on 16 vCPUs (Intel Xeon).", "r²SCAN single point with independent-particle optics, 2 runs (7 atoms, 100 k-points): 15 s (1 k-point for the optics, 16 empty bands) and 2.3 min (31 empty bands, k·p interpolation between the k-points) on 4 vCPUs (Intel Xeon).", "Together these used 16 vCPU-minutes."]}}